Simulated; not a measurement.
{"formula": "Ni(NH3)2Cl2", "space_group": "C2/m", "property": "band gap and magnetic moments under pressure", "method": {"name": "r²SCAN+U+rVV10 (U = 2.4 eV on Ni), from cells of slightly less and more volume with the shape and atoms relaxed, at 0 K", "program": "dft", "known_error": "In our tests of r²SCAN on nine mostly stiff crystals without moments, the gap's dE/d ln V was on average 1.0 eV from the measured one and its dE/dP 7 meV per GPa, though a soft crystal's error per GPa can be many times that, and those tests say nothing of a magnet's slopes."}, "notes": ["Its molecules, chains or layers are only weakly bound to one another, so the modulus, and any slope per GPa, is rough.", "The remaining notes are on the crystal's structure and ground state.", "In our tests on oxides of divalent Mn or Ni, the gap in r²SCAN with a U was mostly too narrow, by up to 1.8 eV.", "r²SCAN+U+rVV10 can choose the wrong magnetic order, or give one to a crystal that really has none."], "caution": "Some of these results are doubtful; see the notes after them.", "values": {"gap_slope_with_pressure_meV_per_GPa": -31.0, "gap_slope_with_log_volume_eV": 0.82, "least_direct_gap_slope_with_log_volume_eV": 0.79, "log_moment_slope_with_log_volume": 0.02, "hydrostatic_bulk_modulus_GPa": 26.3}, "structure": {"cell": {"a": 7.917, "b": 7.888, "c": 3.64, "beta": 91.12}, "sites": [["Ni", "2a", 0, 0, 0], ["N", "4i", 0.2575, 0, 0.0069], ["H", "4i", 0.3064, 0, 0.7512], ["H", "8j", 0.1927, 0.3963, 0.863], ["Cl", "4h", 0, 0.2145, 0.5]], "relaxed_in": "r²SCAN+U+rVV10 (U = 2.4 eV on Ni)", "starting_structure": "a calculated one from the Alexandria database"}, "ground_state": {"method": "r²SCAN+U+rVV10", "program": "dft", "energy_above_hull_meV_per_atom": 0, "band_gap_eV": 3.27, "magnetic_order": "antiferromagnetic"}, "notes_on_the_results": {"notes": ["With 2% less and more volume (steps of 0.02 in ln V), and the shape and atoms relaxed, in the same magnetic order, the pressure changes by +0.57 and −0.48 GPa, which is a bulk modulus of 26.3 GPa. Each 1% of volume changes a by 0.42%, b by 0.38% and c by 0.20%, and the angles too.", "The r²SCAN+U+rVV10 gap changes by −17 meV when squeezed and by +15 meV when stretched, so dE/d ln V is 0.82 eV and dE/dP is −31.0 meV per GPa.", "The least direct gap changes by −17 meV when squeezed and by +15 meV when stretched, so its dE/d ln V is 0.79 eV and its dE/dP is −30.2 meV per GPa.", "The integral of the spin density's size, which is 0.19 μB per atom, changes by −0.04% when squeezed and by +0.04% when stretched, so d ln m/d ln V is 0.02.", "A slope of under 1 eV in the volume is within the method's error, so even its sign is unsure.", "The remaining notes are on the crystal's structure and ground state.", "The lowest calculated mixture of competing phases rests on the fitted energy of Ni, with which that metal's compounds are usually off by 0.1 eV for each of its atoms, and seldom by over 0.3. Alloys and other metal-rich compounds of Ni are left out in r²SCAN+U+rVV10, and one of them might lower the mixture."]}, "run_times": {"this_property": ["r²SCAN+U+rVV10 relaxation in a fixed cell, 9 runs (22 atoms, 160 k-points, spin-polarised): from 13 s (6 steps) to 43 s (5 steps) on 16 vCPUs, summing to 4.1 min.", "r²SCAN+U+rVV10 single point with band energies, 3 runs (22 atoms, 160 k-points, bands at 63 k-points, spin-polarised): 13 to 35 s each on 16 vCPUs, summing to 75 s.", "Together these used 86 vCPU-minutes."]}}